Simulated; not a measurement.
{"material": "Fm-3m NdTe(100) on P6₃/mmc Ho(10-11)", "family": "joints between two conductors", "design": {"substrate": "Ho", "film": "NdTe", "fit": 1}, "method": "One abrupt interface between two stoichiometric slabs in vacuum, at 0 K, with the film strained to the substrate. Indices are on the axes of each space group's standard setting. Each crystal was relaxed beforehand in r²SCAN+rVV10 in VASP. The learned potential PET-MAD ranked its faces and endings, and with D3 chose the arrangement, and but for magnetic metals and some other magnets set the film's thinning and inner displacements and each slab's far face, which DFT holds as they are. r²SCAN+rVV10 in our DFT code (PAW, 480 eV, dipole correction) relaxed up to 6 Å on each side of the interface, and the same atoms of each slab alone, for up to three pairs of endings. The values are those of the pair with the highest work of separation less the cost of its two cuts, which is the potential's less what the bare slabs gain in DFT.", "check_against_measurements": {"summary": "The works were compared with published values for 30 pairs. The 6 pairs of solid elements, whose values rest on estimated surface energies, were 0.27 J/m² off (root mean square), but the 24 of a metal on a carbide, nitride or boride, mostly measured as liquid drops and then raised by 28% (the median by which the solid metals' calculated surface energies exceed their liquids' measured surface tensions), were 1.3 J/m² too high on average, and their differences hardly beat predicting none (1.15 against 1.26 J/m²). The work functions of 41 faces, nearly all of elements, were 0.31 eV off, and 0.11 eV too low on average. Works between other compounds, and the distance, are unchecked. About a fifth of the library was added after this comparison: most of its magnets, ordered alloys and semimetals, every crystal of over 24 atoms, and those with Pr, Nd or a noble gas.", "properties": {"work of separation": {"bar": "missed, with an error in a change of 1.18 J/m², against a bar of 0.45 and 1.44 for predicting no change", "least_change_taken_as_resolved": "1.45 J/m²"}, "contact potential": {"bar": "missed, with an error in a change of 0.41 eV, against a bar of 0.30 and 0.82 for predicting no change", "least_change_taken_as_resolved": "0.45 eV"}}}, "known_limit": "Where our DFT code holds a lanthanide's 4f shell in the core, it uses pslibrary's PAW files with an added f projector. That projector was set by agreement with VASP, so a repeat in VASP isn't wholly independent.", "warnings": ["The 4f electrons of Nd and Ho are held in the core, as for a trivalent atom, by pslibrary's PAW files with an added f projector that was set by agreement with VASP.", "Nothing tests how far the two crystals would react in time, or whether this interface could be grown. Other faces, endings or oxygen contents can give very different values."], "substrate": {"formula": "Ho", "space_group": "P6_3/mmc", "lattice_lengths_A": [3.595, 3.595, 5.544], "face": "(10-11)", "cells_in_the_ending": 1, "outer_planes_before_relaxing": "Ho, Ho at 0.5 Å, Ho at 2.7 Å", "bare_work_function_eV": 3.29}, "film": {"formula": "NdTe", "space_group": "Fm-3m", "lattice_lengths_A": [6.339, 6.339, 6.339], "face": "(100)", "cells_in_the_ending": 1, "outer_planes_before_relaxing": "NdTe, NdTe at 3.2 Å", "on_the_relaxed_bare_face": "each element's outermost atom lies at a depth of 0.0 Å for Te and 0.6 Å for Nd", "note": "The lattice lengths are the unstrained crystal's, and the bare levels the strained film's.", "bare_work_function_eV": 3.13}, "fit": "8 cells of NdTe(100) on 7 of Ho(10-11), with [010] along [10-1-2], in 160.0 Å² and 134 atoms; the film is strained by +0.3% and −0.8% in the plane and +0.3% along its normal", "values": {"work_of_separation_J_per_m2": 1.53, "shortest_distance_across_A": 3.03, "contact_potential_eV": -0.16}, "standard_errors": {}, "definitions": {"work_of_separation_J_per_m2": "The energy to part the interface into two relaxed slabs, with the film still strained.", "shortest_distance_across_A": "The shortest distance between an atom of the substrate and one of the film.", "contact_potential_eV": "The film's work function less the substrate's, on the bare faces that join."}, "search": ["the learned potential PET-MAD, with D3's dispersion, relaxed 32 placings, and has a work of separation of 1.45 J/m² for this one", "Ho ends, before relaxing and in one cell of its face, in Ho, Ho at 0.5 Å, Ho at 2.7 Å", "NdTe ends, before relaxing and in one cell of its face, in NdTe, NdTe at 3.2 Å", "the potential has no spin, and was given Y in place of Ho and La in place of Nd"], "other_endings": [], "bonding": "shortest distance across 3.03 Å (Te–Ho, the film's atom first); contacts within 1.17 times their covalent radii and 0.7 Å of both atoms' shortest: Te–Ho 13.8 per nm² at 3.03–3.62 Å, Nd–Ho 9.4 per nm² at 3.52–3.92 Å", "structure": {"cell_A": [[0.0, 12.716, 0.0], [-12.581, -6.358, 0.0], [0.0, 0.0, 38.4]], "symbols": "Ho Ho Ho Ho Ho Ho Ho Ho Ho Ho Ho Ho Ho Ho Ho Ho Ho Ho Ho Ho Ho Ho Ho Ho Ho Ho Ho Ho Ho Ho Ho Ho Ho Ho Ho Ho Ho Ho Ho Ho Ho Ho Ho Ho Ho Ho Ho Ho Ho Ho Ho Ho Ho Ho Ho Ho Ho Ho Ho Ho Ho Ho Ho Ho Ho Ho Ho Ho Ho Ho Nd Te Nd Te Nd Te Nd Te Nd Te Nd Te Nd Te Nd Te Nd Te Nd Te Nd Te Nd Te Nd Te Nd Te Nd Te Nd Te Nd Te Nd Te Nd Te Nd Te Nd Te Nd Te Nd Te Nd Te Nd Te Nd Te Nd Te Nd Te Nd Te Nd Te Nd Te Nd Te", "substrate_atoms": 70, "positions_from_the_learned_potential_A": [[-10.78, 1.01, 7.13], [-10.79, 4.43, 7.58], [-8.99, 2.49, 9.77], [-8.99, 5.91, 10.24], [-10.78, 4.01, 12.6], [-8.99, 1.08, 13.05], [-8.99, 5.54, 15.4], [-10.75, 2.56, 15.8], [-9.0, 0.65, 18.25], [-8.94, 4.09, 18.51], [-7.19, 1.01, 7.13], [-7.19, 4.43, 7.58], [-5.39, 2.49, 9.77], [-5.39, 5.91, 10.24], [-7.19, 4.01, 12.6], [-5.39, 1.08, 13.05], [-5.39, 5.54, 15.4], [-7.19, 2.57, 15.84], [-5.37, 0.66, 18.25], [-5.43, 4.1, 18.51], [-8.98, 7.37, 7.13], [-8.99, -1.93, 7.58], [-7.19, 8.85, 9.77], [-7.19, -0.45, 10.24], [-8.99, -2.35, 12.6], [-7.19, 7.44, 13.05], [-7.19, -0.8, 15.42], [-9.02, -3.78, 15.81], [-7.19, 7.04, 18.09], [-7.17, -2.27, 18.41], [-3.59, 1.01, 7.13], [-3.6, 4.43, 7.58], [-1.8, 2.49, 9.77], [-1.8, 5.91, 10.24], [-3.59, 4.01, 12.6], [-1.8, 1.08, 13.05], [-1.78, 5.54, 15.45], [-3.62, 2.56, 15.8], [-1.87, 0.62, 18.25], [-2.01, 4.04, 18.55], [-5.39, 7.37, 7.13], [-5.39, -1.93, 7.58], [-3.59, 8.85, 9.77], [-3.6, -0.45, 10.24], [-5.39, -2.35, 12.6], [-3.59, 7.44, 13.05], [-3.6, -0.82, 15.42], [-5.35, 8.93, 15.81], [-3.6, 7.05, 18.22], [-3.52, 10.34, 18.51], [-12.58, -5.35, 7.13], [-0.0, 4.43, 7.58], [-10.78, -3.86, 9.77], [-10.79, -0.45, 10.24], [-12.58, -2.35, 12.6], [-10.78, -5.27, 13.05], [-10.78, -0.82, 15.43], [-0.04, 2.57, 15.88], [-10.78, 7.04, 18.21], [-10.83, -2.39, 18.52], [-1.79, 7.37, 7.13], [-1.8, 10.78, 7.58], [-12.58, 2.49, 9.77], [-0.0, 12.27, 10.24], [-1.8, 10.37, 12.6], [-0.0, 7.44, 13.05], [-0.02, 11.9, 15.45], [-1.75, 8.92, 15.87], [-12.5, 0.62, 18.26], [-12.36, 4.04, 18.54], [-10.35, 2.36, 30.8], [-7.21, 2.35, 31.27], [-7.2, 2.35, 27.9], [-10.35, 2.35, 27.71], [-10.34, 2.34, 24.36], [-7.2, 2.35, 24.68], [-7.2, 2.37, 21.52], [-10.43, 2.34, 20.77], [-0.92, 11.89, 30.8], [-10.35, 5.53, 31.27], [-10.35, 5.53, 27.9], [-0.91, 11.88, 27.71], [-0.91, 11.88, 24.41], [-10.34, 5.51, 24.73], [-10.36, 5.49, 21.61], [-0.95, 11.89, 21.08], [-10.35, -4.0, 30.8], [-7.21, 8.71, 31.27], [-7.2, 8.7, 27.9], [-10.35, -4.01, 27.71], [-10.36, -4.02, 24.47], [-7.2, 8.7, 24.67], [-7.21, 8.71, 21.53], [-10.34, -4.04, 21.17], [-0.92, 5.54, 30.8], [-10.35, -0.82, 31.27], [-10.35, -0.83, 27.9], [-0.91, 5.53, 27.71], [-0.91, 5.52, 24.42], [-10.35, -0.83, 24.71], [-10.33, -0.8, 21.59], [-0.88, 5.53, 21.09], [-4.06, 8.71, 30.8], [-0.91, 8.71, 31.27], [-0.91, 8.7, 27.9], [-4.06, 8.7, 27.71], [-4.05, 8.7, 24.47], [-0.9, 8.7, 24.71], [-0.98, 8.7, 21.59], [-4.07, 8.68, 21.17], [-4.06, 2.36, 30.8], [-0.91, 2.35, 31.27], [-0.91, 2.35, 27.9], [-4.06, 2.35, 27.71], [-4.07, 2.34, 24.36], [-0.93, 2.34, 24.71], [-0.85, 2.34, 21.59], [-3.98, 2.35, 20.79], [-7.21, 5.54, 30.8], [-4.06, 5.53, 31.27], [-4.06, 5.53, 27.9], [-7.2, 5.53, 27.71], [-7.2, 5.52, 24.37], [-4.06, 5.52, 24.73], [-4.05, 5.51, 21.61], [-7.2, 5.5, 20.96], [-7.21, -0.82, 30.8], [-4.06, -0.82, 31.27], [-4.06, -0.83, 27.9], [-7.2, -0.83, 27.71], [-7.2, -0.82, 24.41], [-4.06, -0.83, 24.72], [-4.08, -0.79, 21.59], [-7.2, -0.76, 21.09]], "relaxed_positions_A": [[-10.78, 1.01, 7.13], [-10.79, 4.43, 7.58], [-8.99, 2.49, 9.77], [-8.99, 5.91, 10.24], [-10.78, 4.01, 12.6], [-8.99, 1.08, 13.05], [-8.99, 5.57, 15.33], [-10.75, 2.58, 15.68], [-8.99, 0.67, 18.15], [-8.96, 4.12, 18.34], [-7.19, 1.01, 7.13], [-7.19, 4.43, 7.58], [-5.39, 2.49, 9.77], [-5.39, 5.91, 10.24], [-7.19, 4.01, 12.6], [-5.39, 1.08, 13.05], [-5.4, 5.57, 15.33], [-7.19, 2.56, 15.78], [-5.4, 0.68, 18.15], [-5.43, 4.12, 18.35], [-8.98, 7.37, 7.13], [-8.99, -1.93, 7.58], [-7.19, 8.85, 9.77], [-7.19, -0.45, 10.24], [-8.99, -2.35, 12.6], [-7.19, 7.44, 13.05], [-7.19, -0.79, 15.34], [-9.02, -3.77, 15.71], [-7.2, 7.08, 17.96], [-7.18, -2.24, 18.25], [-3.59, 1.01, 7.13], [-3.6, 4.43, 7.58], [-1.8, 2.49, 9.77], [-1.8, 5.91, 10.24], [-3.59, 4.01, 12.6], [-1.8, 1.08, 13.05], [-1.77, 5.55, 15.38], [-3.64, 2.58, 15.69], [-1.92, 0.7, 18.14], [-2.04, 4.07, 18.38], [-5.39, 7.37, 7.13], [-5.39, -1.93, 7.58], [-3.59, 8.85, 9.77], [-3.6, -0.45, 10.24], [-5.39, -2.35, 12.6], [-3.59, 7.44, 13.05], [-3.6, -0.8, 15.35], [-5.36, 8.95, 15.71], [-3.6, 7.07, 18.1], [-3.51, 10.42, 18.34], [-12.58, -5.35, 7.13], [-0.0, 4.43, 7.58], [-10.78, -3.86, 9.77], [-10.79, -0.45, 10.24], [-12.58, -2.35, 12.6], [-10.78, -5.27, 13.05], [-10.78, -0.8, 15.35], [-0.06, 2.57, 15.8], [-10.8, 7.07, 18.11], [-10.85, -2.31, 18.34], [-1.79, 7.37, 7.13], [-1.8, 10.78, 7.58], [-12.58, 2.49, 9.77], [-0.0, 12.27, 10.24], [-1.8, 10.37, 12.6], [0.0, 7.44, 13.05], [-0.03, 11.91, 15.38], [-1.74, 8.92, 15.8], [-12.47, 0.7, 18.15], [-12.34, 4.07, 18.38], [-10.35, 2.37, 30.59], [-7.21, 2.37, 31.06], [-7.2, 2.36, 27.69], [-10.35, 2.36, 27.5], [-10.35, 2.39, 23.95], [-7.2, 2.37, 24.55], [-7.2, 2.43, 21.42], [-10.45, 2.38, 20.6], [-0.92, 11.91, 30.59], [-10.35, 5.55, 31.06], [-10.35, 5.54, 27.69], [-0.91, 11.9, 27.5], [-0.92, 11.89, 24.09], [-10.35, 5.55, 24.56], [-10.34, 5.51, 21.45], [-0.95, 11.94, 20.85], [-10.35, -3.98, 30.59], [-7.21, 8.73, 31.06], [-7.2, 8.72, 27.69], [-10.35, -3.99, 27.5], [-10.36, -3.98, 24.16], [-7.21, 8.72, 24.55], [-7.21, 8.77, 21.45], [-10.32, -4.0, 20.94], [-0.92, 5.55, 30.59], [-10.35, -0.81, 31.06], [-10.35, -0.81, 27.69], [-0.91, 5.54, 27.5], [-0.91, 5.53, 24.09], [-10.35, -0.78, 24.56], [-10.32, -0.75, 21.45], [-0.88, 5.58, 20.85], [-4.06, 8.73, 30.59], [-0.91, 8.73, 31.06], [-0.91, 8.72, 27.69], [-4.06, 8.72, 27.5], [-4.05, 8.74, 24.15], [-0.9, 8.72, 24.56], [-1.01, 8.76, 21.46], [-4.09, 8.72, 20.93], [-4.06, 2.37, 30.59], [-0.91, 2.37, 31.06], [-0.91, 2.36, 27.69], [-4.06, 2.36, 27.5], [-4.06, 2.39, 23.95], [-0.93, 2.35, 24.56], [-0.83, 2.4, 21.46], [-3.96, 2.38, 20.61], [-7.21, 5.55, 30.59], [-4.06, 5.55, 31.06], [-4.06, 5.54, 27.69], [-7.2, 5.54, 27.5], [-7.2, 5.53, 24.01], [-4.06, 5.55, 24.56], [-4.08, 5.52, 21.45], [-7.21, 5.55, 20.76], [-7.21, -0.81, 30.59], [-4.06, -0.81, 31.06], [-4.06, -0.81, 27.69], [-7.2, -0.82, 27.5], [-7.21, -0.8, 24.05], [-4.06, -0.78, 24.56], [-4.1, -0.75, 21.45], [-7.21, -0.68, 20.84]], "largest_force_eV_per_A": 0.033}, "run_times": ["structure search with the learned potential PET-MAD and D3 (134 atoms): 129 s on 16 vCPUs (AMD EPYC).", "r²SCAN+rVV10 relaxation of a slab in our DFT code, 3 runs (64 to 134 atoms): 139 to 961 s each on 16 vCPUs (AMD EPYC, Intel Xeon).", "r²SCAN+rVV10 single point of a slab in our DFT code (134 atoms): 1,229 s on 60 vCPUs (Intel Xeon).", "r²SCAN+rVV10 single point of a slab in our DFT code, 2 runs (64 to 70 atoms): 41 to 198 s each on 16 vCPUs (AMD EPYC)."]}